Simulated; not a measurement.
{"formula": "Sc3MgIr8", "space_group": "P3m1", "property": "electric field gradients and quadrupole couplings", "method": {"name": "r²SCAN", "program": "dft", "known_error": "These runs use's own PAW data, which differ from the ground state's."}, "notes": ["The gradients are for atoms at rest. Vzz is the tensor's principal value of largest size. A coupling is the size of eQVzz/h, for the isotope's tabulated quadrupole moment Q (Stone, IAEA, INDC(NDS)-0833, 2021). A site's number counts its element's sites in the structure's order.", "Spin–orbit coupling is left out, which can move the gradients at and beside Ir. In our tests it moved some heavy elements' by next to nothing, and Bi's in Bi₂Se₃ by over half."], "caution": "Some of these results are doubtful; see the notes after them.", "values": {"sites": {"Sc1": {"Vzz_1e21_V_per_m2": -0.41, "asymmetry": 0.0, "isotope": "45Sc", "quadrupole_coupling_size_MHz": 2.18, "highest_NQR_line_MHz": 0.467}, "Sc2": {"Vzz_1e21_V_per_m2": -0.16, "asymmetry": 0.0, "isotope": "45Sc", "quadrupole_coupling_size_MHz": 0.864, "highest_NQR_line_MHz": 0.185}, "Sc3": {"Vzz_1e21_V_per_m2": 0.72, "asymmetry": 0.0, "isotope": "45Sc", "quadrupole_coupling_size_MHz": 3.81, "highest_NQR_line_MHz": 0.816}, "Mg": {"Vzz_1e21_V_per_m2": -0.25, "asymmetry": 0.0, "isotope": "25Mg", "quadrupole_coupling_size_MHz": 1.22, "highest_NQR_line_MHz": 0.365}, "Ir1": {"Vzz_1e21_V_per_m2": -15.2, "asymmetry": 0.0, "Vzz_axis": "along c", "isotope": "191Ir", "quadrupole_coupling_size_MHz": 300, "highest_NQR_line_MHz": 150}, "Ir2": {"Vzz_1e21_V_per_m2": -14.6, "asymmetry": 0.0, "Vzz_axis": "along c", "isotope": "191Ir", "quadrupole_coupling_size_MHz": 287, "highest_NQR_line_MHz": 144}, "Ir3": {"Vzz_1e21_V_per_m2": -18.6, "asymmetry": 0.12, "Vzz_axis": "at right angles to c", "isotope": "191Ir", "quadrupole_coupling_size_MHz": 367, "highest_NQR_line_MHz": 184}, "Ir4": {"Vzz_1e21_V_per_m2": -19.6, "asymmetry": 0.24, "Vzz_axis": "at right angles to c", "isotope": "191Ir", "quadrupole_coupling_size_MHz": 388, "highest_NQR_line_MHz": 196}}}, "structure": {"cell": {"a": 5.191, "c": 8.451}, "sites": [["Sc", "1a", 0, 0, 0], ["Sc", "1a", 0, 0, 0.366], ["Sc", "1b", "1/3", "2/3", 0.5167], ["Mg", "1b", "1/3", "2/3", 0.8753], ["Ir", "1c", "2/3", "1/3", 0.4352], ["Ir", "1c", "2/3", "1/3", 0.9355], ["Ir", "3d", 0.4953, 0.5047, 0.187], ["Ir", "3d", 0.8373, 0.1627, 0.6861]], "relaxed_in": "r²SCAN", "starting_structure": "a guess, made by putting other elements into another crystal's structure, and relaxing or resizing it with learned potentials"}, "ground_state": {"method": "r²SCAN", "program": "dft", "energy_above_hull_meV_per_atom": 0, "magnetic_order": "none"}, "notes_on_the_results": {"notes": ["By Löwdin's projections in the DFT code, Ir1's d orbitals hold 7.93 electrons, and dxy + dx²−y² − (dxz + dyz)/2 − dz² is +0.26, with z along the axis of Vzz; Ir3's d orbitals hold 8.00 electrons, and dxy + dx²−y² − (dxz + dyz)/2 − dz² is +0.22, with z along the axis of Vzz; Ir4's d orbitals hold 8.02 electrons, and dxy + dx²−y² − (dxz + dyz)/2 − dz² is +0.24, with z along the axis of Vzz. These counts move charge from anions to cations, so they compare only between sites with like neighbours, and to about 0.03 electron. A positive imbalance makes Vzz more positive, but uneven p orbitals, which aren't counted, often outweigh it.", "The gradient at Ir1, Ir2, Ir3 and Ir4 is less sure than the known error says.", "At Sc1, Sc2, Sc3 and Mg, a coarser mesh of k-points may change the gradient by up to a quarter, or by 0.04 × 10²¹ V/m² where it is small.", "The remaining notes are on the crystal's structure and ground state.", "Spin–orbit coupling takes the ground state's density of states at the Fermi level from 0.42 to 0.54 per eV per atom."]}, "run_times": {"this_property": ["r²SCAN single point with electric field gradients (12 atoms, 1,176 k-points): 2.6 min on 4 vCPUs (Intel Xeon).", "r²SCAN single point with electric field gradients on a coarser k-mesh as a check (12 atoms, 450 k-points): 93 s on 4 vCPUs (Intel Xeon).", "r²SCAN single point (12 atoms, 450 k-points): 49 s on 4 vCPUs (AMD EPYC).", "Together these used 20 vCPU-minutes."]}}